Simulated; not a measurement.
{"subject": "A step of wet etching: the Hf–O bond of Hf(OH)₃–OZr(OH)₃, attacked in water by HF, with 3 further water molecules", "context": "The cluster is a free molecule that stands for one site of doped or mixed HfO₂, with no lattice to hold it. A metal starts with at most four neighbours here, fewer than it has in many solids, and so may react far more easily than its film. Its levels include its uptake of water, which is taken to be fast, so they aren't like for like with a nonmetal's. It can take up only the case's own few waters, which it shares with any second metal, so it may still have too few. The etchant is met in dilute HF. Clusters and etchants are crossed systematically, so this needn't be a workable etch, and one step's rate isn't a film's etch rate.", "cluster_smiles": "[OH][Zr]([OH])([OH])[O:2][Hf:1]([OH])([OH])[OH]", "etchant_smiles": "[FH:3]", "numbered_atoms": "1 is the centre, 2 leaves it, and 3 or an atom like it attacks. Protons on N, O, S and halogens are free to move, so the names are of the starting forms.", "total_charge": 0, "method": {"search": "A learned potential (OrbMol-v2), with a correction for the solvent that we fitted to DFT, searched at random for the complexes, intermediates and saddles, with protons passing directly or by way of the other molecules. It kept only paths on which the named etchant breaks the named bond, though a water may bind the centre too, and which leave the cluster's other bonds whole. So an attack by another of the molecules, on another bond or on a capping group may be faster. It also left out structures with a further bridge to a metal, which can be much lower. Most of that search ran on a quicker network that we taught to copy the potential, which then refined the lowest. A second search tried more of the waters on each metal, and other ways of sharing them and their protons, at the minima and saddles of the likelier paths, and a third did so again at those that then seemed to decide the barrier. DFT converged those that seemed clearly lower, and ωB97M-V chose among them. B3LYP-D4 binds each of a metal's ligands about 10 kJ/mol more weakly than ωB97M-V. That, and its liking for H₃O⁺, were then allowed for in choosing those forms, the paths and the side wells. All structures are closed shells, so no path by way of radicals, or of the solid's own electrons and holes, was searched.", "structures_and_vibrations": "B3LYP-D4 in PySCF, in a C-PCM continuum of water with SMD's radii (but at least 2 Å for metals), then converged the lowest candidates, followed each saddle downhill to both its ends by relaxations in short steps, and gave the vibrations, by differences of its forces. Its basis is def2-SVP on H to F, and def2-TZVP on heavier atoms without the main groups' f functions, with diffuse functions on N, chalcogens and halogens. Every structure, vibration and energy here is from DFT or beyond. ", "energies": "Final energies are single points by PySCF, in the def2-TZVPD basis with density fitting, in SMD's continuum of water at 25 °C, with SMD18's radii for Br and I and at least 2 Å for each metal. Elements past Kr have def2's scalar-relativistic core potentials, and there is no other relativity, no spin–orbit coupling and no counterpoise correction. The second continuum is C-PCM, with 1.2 times the van der Waals radii (1.32 Å for H, and at least 2.4 Å for metals) and no surface tensions. The values in a vacuum are on the same structures. There most ions with two or more negative charges don't bind their last electrons, which only the basis holds in. CCSD(T) is a composite estimate of its basis limit in a vacuum, with ωB97M-V's solvation energy added: Hartree–Fock in quadruple zeta, MP2's correlation extrapolated from triple and quadruple zeta (both by PySCF), and Psi4's DLPNO-CCSD(T) less its local MP2 in triple zeta, with its normal cut-offs, but for a tight one on pairs and looser ones on triples. The bases are jun-cc-pV(n+d)Z for H, B to F and Al to Cl, cc-pwCVnZ for the d block, and aug-cc-pwCVnZ less its highest diffuse shell for the heavier p block, with core potentials from Cu on. The d block's outer cores and the heavier p block's d shells are correlated, and other cores are frozen. On 14 small reactions of ours, the local approximation was 0.014 eV (0.6% of their mean size) from canonical CCSD(T) on average, and at most 0.04 eV (3%), and bound every complex a little too weakly.", "charges_and_bond_orders": "Charges, Wiberg's bond orders (both in intrinsic atomic orbitals) and frontier levels are ωB97M-V's in SMD. Atoms are numbered by their lines in that point's own structure, and angles are in degrees.", "free_energies": "A free energy adds to each method's energy the zero-point and thermal terms of a rigid rotor and harmonic oscillator, with Grimme's free-rotor entropy for soft modes, at 1 mol/L. Each state is the lowest arrangement that was found for it, with no symmetry number or entropy of conformers, so values are for one bond. Changes of conformer and of hydrogen bonds, the moves of protons away from an intermediate's centre or within the reactants' and products' complexes, and a metal's uptake of water are all taken to be fast.", "barriers_and_rates": "The barrier is the largest rise in free energy along the path, from the separate reactants, their complex, or any intermediate that is reached before that rise's top. B3LYP-D4, with estimated thermal terms, judges which minima off the path are so reached. But where such a minimum seemed deep enough to raise the barrier, and its way in lay within about 30 kJ/mol of that top, ωB97M-V at 25 °C settles it for all methods. Every method's barrier is along the path that is lowest by ωB97M-V, which needn't be its own lowest. Rates are Eyring's, with no tunnelling or recrossing. The continuum is that of pure water at 25 °C at every temperature, which is a rough stand-in for a hot or concentrated bath, and its own entropy is counted in the energy. Bringing molecules together costs a gas's entropy here, so a barrier from the separate reactants probably grows too fast with temperature, by roughly 15 kJ/mol in 100 K, and these rates give no reliable activation energy."}, "known_errors": "These calculations missed their check against measurements, in every method. On 31 measured rates of molecules in water, ωB97M-V's barriers are 13 kJ/mol (17%) off on average, which is over a hundredfold in rate. It orders 49 of 53 clearly different pairs of molecules' rates rightly, but its differences are about as far off as the measured ones are large. Against 19 etch rates of Si, Ge and their compounds, each taken as one site's barrier, it's 27 kJ/mol (30%) off, and orders only 16 of 21 clear pairs rightly, so it doesn't predict selectivities. Its 22 activation energies are 30 kJ/mol (51%) too low on average. No molecule tested an oxidation, fluoride's attack on Si, or any bond of Si or Ge but Si–O, and nothing tested HfO₂, ZrO₂, a low-k film or any III–V compound but AlN. For metals, ωB97M-V's barriers are 15 kJ/mol (29%) too low on average for eight exchanges on dissolved Al and Ga. Against nine etch rates of metals' oxides they are 44 (54%) too low, and order only 8 of 14 clear pairs rightly. In our own tests, three new searches in place of the one, with an earlier and less thorough way of following them up, moved 102 barriers by 4 kJ/mol (6%) on average, 13 of them by over 10, and by at most 26. Converging and vibrating the structures again in a triple-zeta basis on every atom moved 21 smaller cases' barriers by 1.2 kJ/mol (1.4%) on average, and by at most 4. The forces leave out the grid's response. Adding it, on a finer grid, moved 34 structures' free energies by 0.3 kJ/mol on average (0.4% of a typical barrier), and by at most 3.", "separate_reactants": {"about": "The zero of every level is the cluster alone at 1 mol/L, and the etchant together with its waters at 1 mol/L, each in the continuum. Its metal has taken up no more water there, so the other levels include any that it then binds.", "cluster": {"centre": "Hf6", "centre's_charge": 1.86, "centre's_neighbours": [{"atoms": "Hf6–O5", "group": "O(Zr), which leaves", "length_ang": 1.969, "bond_order": 0.92, "charge": -0.85, "hydrogen_bonds_accepted": 0}, {"atoms": "Hf6–O7", "group": "OH", "length_ang": 2.009, "bond_order": 0.8, "charge": -0.86, "hydrogen_bonds_accepted": 1, "angle_from_the_leaving_atom": 103}, {"atoms": "Hf6–O8", "group": "OH", "length_ang": 1.989, "bond_order": 0.87, "charge": -0.87, "hydrogen_bonds_accepted": 0, "angle_from_the_leaving_atom": 113}, {"atoms": "Hf6–O9", "group": "OH", "length_ang": 1.992, "bond_order": 0.86, "charge": -0.88, "hydrogen_bonds_accepted": 0, "angle_from_the_leaving_atom": 109}], "highest_filled_eV": -10.867, "lowest_empty_eV": 0.49}, "etchant_with_its_waters": {"molecules": "HF + 3 H₂O", "highest_filled_eV": -11.694}}, "mechanism": "binding first: the metal takes a new group, beside its waters or in place of one, and the bond breaks afterwards", "lowest_path_found": [{"point": "the reactants' complex", "molecules": "HfZrH₁₂O₁₀ + HF", "free_energy_at_25_C_kJ_per_mol": {"ωB97M-V": -79.4, "PBE0-D3(BJ)": -57.8, "r²SCAN-D4": -74.8, "LC-ωPBE-D3(BJ)": -78.1, "ωB97M-V in C-PCM": -117.6}, "energy_without_thermal_terms_by_ωB97M-V_kJ_per_mol": -140.3, "centre": "Hf6", "centre's_charge": 1.81, "centre's_neighbours": [{"atoms": "Hf6–O5", "group": "OH(Zr), which leaves", "length_ang": 2.172, "bond_order": 0.47, "charge": -0.82, "hydrogen_bonds_accepted": 0}, {"atoms": "Hf6–O7", "group": "OH", "length_ang": 2.035, "bond_order": 0.73, "charge": -0.85, "hydrogen_bonds_accepted": 1, "angle_from_the_leaving_atom": 86}, {"atoms": "Hf6–O8", "group": "OH", "length_ang": 1.963, "bond_order": 0.98, "charge": -0.81, "hydrogen_bonds_accepted": 0, "angle_from_the_leaving_atom": 173}, {"atoms": "Hf6–O9", "group": "OH", "length_ang": 2.034, "bond_order": 0.73, "charge": -0.85, "hydrogen_bonds_accepted": 1, "angle_from_the_leaving_atom": 86}, {"atoms": "Hf6–O12", "group": "OH", "length_ang": 2.096, "bond_order": 0.6, "charge": -0.8, "hydrogen_bonds_accepted": 1, "angle_from_the_leaving_atom": 81}]}, {"point": "saddle 1", "what": "Between the two ends of its descents, Hf6–F10 forms.", "unstable_mode_per_cm": "98i", "that_mode_mostly_changes": ["Hf6–F10"], "free_energy_at_25_C_kJ_per_mol": {"ωB97M-V": -60.7, "PBE0-D3(BJ)": -36.4, "r²SCAN-D4": -56.1, "LC-ωPBE-D3(BJ)": -58.4, "ωB97M-V in C-PCM": -88.2}, "energy_without_thermal_terms_by_ωB97M-V_kJ_per_mol": -129.4, "centre": "Hf6", "centre's_charge": 1.82, "centre's_neighbours": [{"atoms": "Hf6–O5", "group": "OH(Zr), which leaves", "length_ang": 2.119, "bond_order": 0.55, "charge": -0.82, "hydrogen_bonds_accepted": 0}, {"atoms": "Hf6–O7", "group": "OH", "length_ang": 1.972, "bond_order": 0.94, "charge": -0.83, "hydrogen_bonds_accepted": 0, "angle_from_the_leaving_atom": 109}, {"atoms": "Hf6–O8", "group": "OH", "length_ang": 2.0, "bond_order": 0.86, "charge": -0.87, "hydrogen_bonds_accepted": 0, "angle_from_the_leaving_atom": 145}, {"atoms": "Hf6–O9", "group": "OH", "length_ang": 2.041, "bond_order": 0.73, "charge": -0.83, "hydrogen_bonds_accepted": 1, "angle_from_the_leaving_atom": 86}, {"atoms": "Hf6–F10", "group": "F", "length_ang": 2.996, "bond_order": 0.07, "charge": -0.69, "hydrogen_bonds_accepted": 2, "angle_from_the_leaving_atom": 77}, {"atoms": "Hf6–O12", "group": "OH₂", "length_ang": 2.286, "bond_order": 0.34, "charge": -0.73, "hydrogen_bonds_accepted": 0, "angle_from_the_leaving_atom": 82}]}, {"point": "intermediate 1", "what": "an intermediate with the bond whole, and a new group other than water on the metal", "molecules": "HfZrH₁₃O₁₀F", "free_energy_at_25_C_kJ_per_mol": {"ωB97M-V": -140.1, "PBE0-D3(BJ)": -105.3, "r²SCAN-D4": -127.4, "LC-ωPBE-D3(BJ)": -135.6, "ωB97M-V in C-PCM": -190.2}, "energy_without_thermal_terms_by_ωB97M-V_kJ_per_mol": -207.6, "centre": "Hf6", "centre's_charge": 1.73, "centre's_neighbours": [{"atoms": "Hf6–O5", "group": "OH(Zr), which leaves", "length_ang": 2.189, "bond_order": 0.45, "charge": -0.83, "hydrogen_bonds_accepted": 0}, {"atoms": "Hf6–O7", "group": "OH", "length_ang": 2.081, "bond_order": 0.63, "charge": -0.87, "hydrogen_bonds_accepted": 1, "angle_from_the_leaving_atom": 83}, {"atoms": "Hf6–O8", "group": "OH₂", "length_ang": 2.342, "bond_order": 0.3, "charge": -0.7, "hydrogen_bonds_accepted": 0, "angle_from_the_leaving_atom": 86}, {"atoms": "Hf6–O9", "group": "OH", "length_ang": 1.971, "bond_order": 0.94, "charge": -0.82, "hydrogen_bonds_accepted": 0, "angle_from_the_leaving_atom": 176}, {"atoms": "Hf6–F10", "group": "F", "length_ang": 2.026, "bond_order": 0.61, "charge": -0.62, "hydrogen_bonds_accepted": 0, "angle_from_the_leaving_atom": 85}, {"atoms": "Hf6–O12", "group": "OH", "length_ang": 2.052, "bond_order": 0.7, "charge": -0.84, "hydrogen_bonds_accepted": 1, "angle_from_the_leaving_atom": 86}]}, {"point": "saddle 2", "what": "Between the two ends of its descents, Hf6–O5 breaks.", "unstable_mode_per_cm": "86i", "that_mode_mostly_changes": ["O5–Hf6"], "free_energy_at_25_C_kJ_per_mol": {"ωB97M-V": -87.1, "PBE0-D3(BJ)": -60.6, "r²SCAN-D4": -81.9, "LC-ωPBE-D3(BJ)": -83.8, "ωB97M-V in C-PCM": -129.0}, "energy_without_thermal_terms_by_ωB97M-V_kJ_per_mol": -153.8, "centre": "Hf6", "centre's_charge": 1.8, "centre's_neighbours": [{"atoms": "Hf6–O5", "group": "OH(Zr), which leaves", "length_ang": 3.017, "bond_order": 0.08, "charge": -0.84, "hydrogen_bonds_accepted": 0}, {"atoms": "Hf6–O7", "group": "OH", "length_ang": 2.089, "bond_order": 0.62, "charge": -0.87, "hydrogen_bonds_accepted": 1, "angle_from_the_leaving_atom": 87}, {"atoms": "Hf6–O8", "group": "OH", "length_ang": 2.092, "bond_order": 0.61, "charge": -0.86, "hydrogen_bonds_accepted": 1, "angle_from_the_leaving_atom": 78}, {"atoms": "Hf6–O9", "group": "OH", "length_ang": 2.057, "bond_order": 0.69, "charge": -0.9, "hydrogen_bonds_accepted": 1, "angle_from_the_leaving_atom": 62}, {"atoms": "Hf6–F10", "group": "F", "length_ang": 2.019, "bond_order": 0.64, "charge": -0.61, "hydrogen_bonds_accepted": 0, "angle_from_the_leaving_atom": 80}, {"atoms": "Hf6–O12", "group": "OH", "length_ang": 1.996, "bond_order": 0.88, "charge": -0.86, "hydrogen_bonds_accepted": 0, "angle_from_the_leaving_atom": 171}]}, {"point": "the products' complex", "molecules": "HfH₇O₅F + ZrH₆O₅", "free_energy_at_25_C_kJ_per_mol": {"ωB97M-V": -104.0, "PBE0-D3(BJ)": -80.7, "r²SCAN-D4": -98.3, "LC-ωPBE-D3(BJ)": -102.8, "ωB97M-V in C-PCM": -144.0}, "energy_without_thermal_terms_by_ωB97M-V_kJ_per_mol": -171.2, "centre": "Hf6", "centre's_charge": 1.75, "centre's_neighbours": [{"atoms": "Hf6–O5", "group": "OH(Zr), which leaves", "length_ang": 4.334, "bond_order": 0, "charge": -0.86, "hydrogen_bonds_accepted": 1}, {"atoms": "Hf6–O7", "group": "OH", "length_ang": 2.091, "bond_order": 0.61, "charge": -0.86, "hydrogen_bonds_accepted": 1}, {"atoms": "Hf6–O8", "group": "OH₂", "length_ang": 2.271, "bond_order": 0.35, "charge": -0.72, "hydrogen_bonds_accepted": 0}, {"atoms": "Hf6–O9", "group": "OH₂", "length_ang": 2.26, "bond_order": 0.36, "charge": -0.71, "hydrogen_bonds_accepted": 0}, {"atoms": "Hf6–F10", "group": "F", "length_ang": 2.023, "bond_order": 0.62, "charge": -0.61, "hydrogen_bonds_accepted": 0}, {"atoms": "Hf6–O11", "group": "OH", "length_ang": 2.01, "bond_order": 0.85, "charge": -0.87, "hydrogen_bonds_accepted": 0}, {"atoms": "Hf6–O13", "group": "OH", "length_ang": 2.018, "bond_order": 0.82, "charge": -0.88, "hydrogen_bonds_accepted": 0}]}], "barrier": {"at_25_C_kJ_per_mol": {"ωB97M-V": 53.0, "PBE0-D3(BJ)": 44.6, "r²SCAN-D4": 45.5, "LC-ωPBE-D3(BJ)": 51.9, "ωB97M-V in C-PCM": 61.3}, "range_over_the_methods_kJ_per_mol": 16.7, "that_range_as_percent_of_ωB97M-V's_barrier": 31, "by_ωB97M-V_it_runs": "from intermediate 1 to saddle 2", "its_parts_by_ωB97M-V_kJ_per_mol": {"energy_in_a_vacuum": 82.2, "the_continuum": -28.4, "zero_point_energy": -2.6, "thermal_enthalpy": -2.8, "minus_T_times_entropy": 4.5}, "the_same_rise_by_the_structures'_B3LYP-D4_kJ_per_mol": 43.9}, "rates": [{"celsius": 25, "barrier_by_ωB97M-V_kJ_per_mol": 53.0, "log10_of_the_rate_per_second_with_1_mol_per_L_of_etchant": {"ωB97M-V": 3.5, "PBE0-D3(BJ)": 5.0, "r²SCAN-D4": 4.8, "LC-ωPBE-D3(BJ)": 3.7, "ωB97M-V in C-PCM": 2.1}}, {"celsius": 80, "barrier_by_ωB97M-V_kJ_per_mol": 54.1, "log10_of_the_rate_per_second_with_1_mol_per_L_of_etchant": {"ωB97M-V": 4.9, "PBE0-D3(BJ)": 6.1, "r²SCAN-D4": 6.0, "LC-ωPBE-D3(BJ)": 5.0, "ωB97M-V in C-PCM": 3.6}}], "another_path": {"mechanism": "binding first: the metal takes a new group, beside its waters or in place of one, and the bond breaks afterwards", "points": ["the reactants' complex", {"point": "saddle 3", "what": "Between the two ends of its descents, Hf6–F10 forms.", "unstable_mode_per_cm": "74i", "that_mode_mostly_changes": ["Hf6–F10"], "free_energy_at_25_C_kJ_per_mol": {"ωB97M-V": -58.6, "PBE0-D3(BJ)": -34.6, "r²SCAN-D4": -55.6, "LC-ωPBE-D3(BJ)": -53.6, "ωB97M-V in C-PCM": -98.8}, "energy_without_thermal_terms_by_ωB97M-V_kJ_per_mol": -127.8, "centre": "Hf6", "centre's_charge": 1.75, "centre's_neighbours": [{"atoms": "Hf6–O5", "group": "O(Zr), which leaves", "length_ang": 2.025, "bond_order": 0.77, "charge": -0.84, "hydrogen_bonds_accepted": 0}, {"atoms": "Hf6–O7", "group": "OH", "length_ang": 2.019, "bond_order": 0.81, "charge": -0.89, "hydrogen_bonds_accepted": 0, "angle_from_the_leaving_atom": 150}, {"atoms": "Hf6–O8", "group": "OH", "length_ang": 1.99, "bond_order": 0.89, "charge": -0.86, "hydrogen_bonds_accepted": 0, "angle_from_the_leaving_atom": 103}, {"atoms": "Hf6–O9", "group": "OH", "length_ang": 2.059, "bond_order": 0.7, "charge": -0.84, "hydrogen_bonds_accepted": 1, "angle_from_the_leaving_atom": 88}, {"atoms": "Hf6–F10", "group": "F", "length_ang": 2.963, "bond_order": 0.09, "charge": -0.69, "hydrogen_bonds_accepted": 2, "angle_from_the_leaving_atom": 76}, {"atoms": "Hf6–O12", "group": "OH₂", "length_ang": 2.328, "bond_order": 0.31, "charge": -0.74, "hydrogen_bonds_accepted": 0, "angle_from_the_leaving_atom": 82}]}, {"point": "intermediate 2", "what": "an intermediate with the bond whole, and a new group other than water on the metal", "molecules": "HfZrH₁₃O₁₀F", "free_energy_at_25_C_kJ_per_mol": {"ωB97M-V": -135.4, "PBE0-D3(BJ)": -103.3, "r²SCAN-D4": -126.9, "LC-ωPBE-D3(BJ)": -128.3, "ωB97M-V in C-PCM": -181.6}, "energy_without_thermal_terms_by_ωB97M-V_kJ_per_mol": -206.7, "centre": "Hf6", "centre's_charge": 1.71, "centre's_neighbours": [{"atoms": "Hf6–O5", "group": "O(Zr), which leaves", "length_ang": 2.026, "bond_order": 0.77, "charge": -0.84, "hydrogen_bonds_accepted": 0}, {"atoms": "Hf6–O7", "group": "OH", "length_ang": 2.021, "bond_order": 0.82, "charge": -0.88, "hydrogen_bonds_accepted": 0, "angle_from_the_leaving_atom": 97}, {"atoms": "Hf6–O8", "group": "OH₂", "length_ang": 2.296, "bond_order": 0.33, "charge": -0.73, "hydrogen_bonds_accepted": 0, "angle_from_the_leaving_atom": 83}, {"atoms": "Hf6–O9", "group": "OH", "length_ang": 2.031, "bond_order": 0.79, "charge": -0.9, "hydrogen_bonds_accepted": 0, "angle_from_the_leaving_atom": 99}, {"atoms": "Hf6–F10", "group": "F", "length_ang": 2.04, "bond_order": 0.58, "charge": -0.64, "hydrogen_bonds_accepted": 0, "angle_from_the_leaving_atom": 159}, {"atoms": "Hf6–O12", "group": "OH₂", "length_ang": 2.299, "bond_order": 0.33, "charge": -0.73, "hydrogen_bonds_accepted": 0, "angle_from_the_leaving_atom": 85}]}, {"point": "saddle 4", "what": "Between the two ends of its descents, H21 moves from O4 to O13 and H22 moves from O13 to O5.", "unstable_mode_per_cm": "1036i", "that_mode_mostly_changes": ["O4–H21", "O5–H22", "O13–H21", "O13–H22"], "free_energy_at_25_C_kJ_per_mol": {"ωB97M-V": -80.7, "PBE0-D3(BJ)": -65.9, "r²SCAN-D4": -88.5, "LC-ωPBE-D3(BJ)": -82.9, "ωB97M-V in C-PCM": -120.3}, "energy_without_thermal_terms_by_ωB97M-V_kJ_per_mol": -141.9, "centre": "Hf6", "centre's_charge": 1.74, "centre's_neighbours": [{"atoms": "Hf6–O5", "group": "O(Zr), which leaves", "length_ang": 2.051, "bond_order": 0.68, "charge": -0.88, "hydrogen_bonds_accepted": 1}, {"atoms": "Hf6–O7", "group": "OH", "length_ang": 2.017, "bond_order": 0.83, "charge": -0.88, "hydrogen_bonds_accepted": 0, "angle_from_the_leaving_atom": 97}, {"atoms": "Hf6–O8", "group": "OH", "length_ang": 2.027, "bond_order": 0.8, "charge": -0.89, "hydrogen_bonds_accepted": 0, "angle_from_the_leaving_atom": 98}, {"atoms": "Hf6–O9", "group": "OH₂", "length_ang": 2.312, "bond_order": 0.32, "charge": -0.73, "hydrogen_bonds_accepted": 0, "angle_from_the_leaving_atom": 86}, {"atoms": "Hf6–F10", "group": "F", "length_ang": 2.029, "bond_order": 0.61, "charge": -0.62, "hydrogen_bonds_accepted": 0, "angle_from_the_leaving_atom": 160}, {"atoms": "Hf6–O11", "group": "OH₂", "length_ang": 2.278, "bond_order": 0.34, "charge": -0.72, "hydrogen_bonds_accepted": 0, "angle_from_the_leaving_atom": 82}], "other_changing_bonds": [{"atoms": "O4–H21", "length_ang": 1.283, "bond_order": 0.36}, {"atoms": "O5–H22", "length_ang": 1.318, "bond_order": 0.31}, {"atoms": "O13–H21", "length_ang": 1.146, "bond_order": 0.48}, {"atoms": "O13–H22", "length_ang": 1.13, "bond_order": 0.51}]}, "intermediate 1", "saddle 2", "the products' complex"], "barrier_at_25_C_kJ_per_mol": {"ωB97M-V": 54.7, "PBE0-D3(BJ)": 44.6, "r²SCAN-D4": 45.5, "LC-ωPBE-D3(BJ)": 51.9, "ωB97M-V in C-PCM": 61.3}}, "net_reaction": {"about": "That bond's reaction with the neutral reagent, between separate molecules in the continuum with no explicit water, each at 1 mol/L but for water, which is pure. Against eight measured equilibria, ωB97M-V's net reactions are 28 kJ/mol (109%) too favourable for the four in which HF replaces a borate's OH, and 6 (47%) off on average for the rest. Against the NBS tables (Wagman et al., J. Phys. Chem. Ref. Data 11, Suppl. 2, 1982), ωB97M-V in SMD hydrates a lone HF 14 kJ/mol (43%) too weakly, and a water 4 kJ/mol (16%) too strongly, which by itself makes the side with HF too high.", "smiles": "F + [OH][Zr]([OH])([OH])[O][Hf]([OH])([OH])[OH] >> [OH][Hf]([OH])([OH])[F] + [OH][Zr]([OH])([OH])[OH]", "free_energy_at_25_C_kJ_per_mol": {"ωB97M-V": -51.3, "PBE0-D3(BJ)": -48.1, "r²SCAN-D4": -51.0, "LC-ωPBE-D3(BJ)": -54.0, "CCSD(T)": -41.0, "ωB97M-V in C-PCM": -48.9}, "energy_without_thermal_terms_by_ωB97M-V_kJ_per_mol": -28.4}, "other_saddles_or_held_points": {"about": "These are the structures' own B3LYP-D4 energies, with no thermal terms, above the reactants' complex. None is on the paths above.", "list": [{"between": ["the products' complex", "an intermediate with the bond whole, and a new group other than water on the metal"], "is_a_saddle": true, "energy_kJ_per_mol": 6.7, "changing_bonds_ang": ["O–Hf 3.10"]}, {"between": ["intermediate 1", "an intermediate with the bond whole, and a new group other than water on the metal"], "is_a_saddle": true, "energy_kJ_per_mol": 12.9, "changing_bonds_ang": ["O–H 1.31", "O–H 1.48", "O–H 1.05", "O–H 1.14"]}, {"between": ["intermediate 1", "a side reaction's product"], "is_a_saddle": true, "energy_kJ_per_mol": 18.9, "changing_bonds_ang": ["Hf–F 3.02"]}]}, "starts_in_the_search": 9434, "series": ["Hf(OH)₃ bound to a metal through O, in which what changes is the group that leaves", "Hf(OH)₃–OZr(OH)₃ with each etchant"], "structures_ang": {"the separate cluster": ["O -1.975 -2.887 -0.229", "Zr -0.403 -1.790 -0.796", "O 0.072 -2.306 -2.667", "O 1.134 -1.965 0.451", "O -0.784 0.139 -0.648", "Hf 0.028 1.601 0.391", "O 1.458 0.674 1.455", "O -1.254 2.484 1.630", "O 0.825 2.914 -0.877", "H -2.356 -2.928 0.660", "H 0.867 -2.047 -3.155", "H 2.236 1.093 1.850", "H 1.419 -1.141 0.905", "H -2.195 2.296 1.750", "H 0.927 3.863 -0.720"], "the reactants' complex": ["O 1.954 -2.664 1.955", "Zr 1.239 -1.682 0.354", "O 2.933 -1.425 -0.689", "O 0.531 -3.232 -0.718", "O 0.231 -0.123 -0.794", "Hf -1.113 1.542 -0.421", "O 0.324 2.236 0.841", "O -2.319 3.088 -0.320", "O -2.354 0.177 0.436", "F 0.412 0.134 -3.631", "O 1.620 0.148 1.692", "O -0.936 1.705 -2.503", "O -0.806 -1.676 1.428", "H 2.129 -2.379 2.862", "H 3.081 -0.902 -1.488", "H -0.303 -3.694 -0.559", "H 0.160 2.995 1.419", "H -0.217 0.882 -3.200", "H -3.156 0.452 0.903", "H -2.891 3.852 -0.434", "H 1.555 0.040 2.653", "H 1.147 1.007 1.454", "H -1.406 2.382 -3.010", "H 0.445 -0.246 -1.739", "H -1.474 -0.988 1.115", "H -0.789 -1.629 2.396"], "saddle 1": ["O -3.130 -0.284 1.211", "Zr -1.624 -1.249 0.296", "O -0.944 -2.354 1.822", "O -2.726 -2.636 -0.653", "O -0.341 0.510 0.808", "Hf 1.271 1.596 -0.037", "O 1.167 3.471 0.564", "O 3.065 1.469 -0.911", "O 0.191 1.561 -1.769", "F 2.388 -1.164 0.297", "O -1.777 -0.091 -1.671", "O 2.346 0.780 1.808", "O 0.278 -1.872 -0.778", "H -3.103 0.578 1.647", "H -0.150 -2.901 1.877", "H -3.122 -2.619 -1.535", "H 0.368 4.018 0.592", "H 2.476 -0.151 1.422", "H 0.617 1.654 -2.633", "H 3.541 0.633 -1.019", "H -2.623 0.347 -1.848", "H -1.044 0.604 -1.785", "H 1.813 0.681 2.612", "H -0.455 0.699 1.754", "H 0.349 -1.679 -1.725", "H 1.171 -1.600 -0.347"], "intermediate 1": ["O 1.431 3.002 -0.854", "Zr -0.175 2.178 0.024", "O 0.136 2.935 1.866", "O -1.590 3.439 -0.651", "O 0.915 0.310 0.350", "Hf 0.538 -1.841 0.508", "O -0.441 -1.533 -1.302", "O 2.382 -2.093 -0.915", "O 0.266 -3.792 0.549", "F 2.081 -1.828 1.822", "O -0.816 0.937 -1.785", "O -0.973 -1.343 1.803", "O -1.863 0.962 1.027", "H 2.339 2.676 -0.910", "H -0.392 2.745 2.654", "H -2.259 3.343 -1.341", "H -0.888 -2.241 -1.786", "H 3.260 -1.871 -0.565", "H 0.188 -4.749 0.528", "H 2.324 -1.671 -1.788", "H -1.694 1.111 -2.156", "H -0.725 -0.077 -1.673", "H -1.614 -2.000 2.108", "H 1.816 0.527 0.636", "H -1.591 0.046 1.367", "H -2.654 0.828 0.484"], "saddle 2": ["O -1.593 -0.839 -2.850", "Zr -0.701 0.477 -1.658", "O -0.287 1.863 0.052", "O -0.220 1.866 -3.004", "O 1.066 -0.382 -1.304", "Hf 1.993 -0.849 1.528", "O -0.027 -0.987 2.044", "O 1.677 1.219 1.512", "O 1.725 -2.482 0.306", "F 3.772 -0.516 0.634", "O -2.741 1.611 -1.383", "O 2.784 -1.379 3.283", "O -1.636 -0.666 0.075", "H -2.215 -1.571 -2.749", "H -1.007 2.216 0.596", "H 0.010 2.803 -2.972", "H -0.352 -0.417 2.756", "H 0.506 1.633 0.677", "H 1.001 -3.098 0.491", "H 2.434 1.786 1.302", "H -3.428 1.164 -0.862", "H -3.177 1.915 -2.196", "H 2.251 -1.717 4.016", "H 1.216 -1.312 -1.030", "H -2.036 -1.521 -0.144", "H -1.017 -0.819 0.880"], "the products' complex": ["O 1.022 -0.300 1.731", "Zr 2.373 0.822 0.293", "O 3.549 1.715 -0.986", "O 0.814 2.142 0.242", "O 2.009 -0.886 -0.783", "Hf -2.318 -0.816 -0.549", "O -1.003 -1.581 0.886", "O -1.606 1.216 0.171", "O -0.413 -0.676 -1.759", "F -2.992 0.036 -2.255", "O -2.892 -2.650 -1.141", "O 3.635 0.916 1.861", "O -3.930 -0.418 0.597", "H 0.774 0.134 2.561", "H 4.073 2.140 -1.672", "H 0.900 2.960 -0.270", "H -0.799 -2.526 0.901", "H 0.193 -0.819 1.399", "H 0.521 -0.780 -1.387", "H 2.605 -1.105 -1.515", "H -2.085 1.646 0.895", "H -0.359 -0.088 -2.526", "H -0.656 1.575 0.187", "H 3.463 0.448 2.691", "H -2.779 -3.492 -0.681", "H -4.100 0.385 1.108"], "saddle 3": ["O -1.952 -1.881 -1.691", "Zr -0.109 -1.356 -1.095", "O 0.632 -3.211 -0.911", "O 0.712 -1.393 -3.293", "O -0.401 -0.734 0.734", "Hf -0.013 0.640 2.171", "O 0.012 2.564 2.781", "O 0.009 -0.450 3.836", "O 1.938 0.685 1.515", "F -1.197 2.233 -0.030", "O -0.475 0.755 -1.851", "O -2.280 1.100 1.905", "O 2.004 -0.480 -0.804", "H -2.773 -1.370 -1.685", "H 1.527 -3.549 -0.773", "H 0.964 -0.559 -3.721", "H -0.353 3.375 2.405", "H -2.807 0.323 1.660", "H 2.528 1.424 1.715", "H 0.142 -0.099 4.728", "H -1.056 0.873 -2.617", "H -0.799 1.403 -1.111", "H -2.142 1.625 1.053", "H 1.422 -2.024 -3.494", "H 2.389 0.078 -1.496", "H 2.077 0.030 0.070"], "intermediate 2": ["O 0.461 -1.603 -2.750", "Zr -0.308 -0.465 -1.257", "O -1.541 -2.434 -0.930", "O -1.867 0.218 -0.056", "O 0.977 -0.730 0.192", "Hf 1.566 0.202 1.891", "O 3.556 -0.040 1.632", "O 1.525 2.077 0.565", "O 1.329 -1.331 3.201", "F 1.723 1.671 3.298", "O 0.469 1.398 -1.703", "O -0.665 0.672 2.182", "O -1.959 -0.011 -2.925", "H 0.006 -2.190 -3.367", "H -1.680 0.024 -3.854", "H -2.783 -0.089 -0.065", "H 4.238 0.368 2.183", "H 1.106 1.940 -0.347", "H 0.470 -1.567 3.575", "H 1.159 2.895 0.933", "H 0.028 2.032 -2.284", "H -1.233 0.525 1.349", "H -0.913 1.533 2.551", "H -1.112 -3.280 -1.137", "H -2.561 0.740 -2.798", "H -1.990 -2.556 -0.078"], "saddle 4": ["O 1.628 -1.357 1.327", "Zr 0.063 -1.751 0.067", "O -1.723 -1.413 0.982", "O 0.128 -2.082 -2.043", "O 0.180 0.232 -0.552", "Hf -0.006 2.078 0.324", "O 1.374 3.017 -0.809", "O -1.616 2.739 -0.715", "O -1.521 1.073 1.751", "F 0.006 3.524 1.746", "O 1.485 1.183 1.796", "O 0.153 -3.732 0.298", "O 0.572 0.089 -2.939", "H 1.967 -2.020 1.945", "H -2.141 -2.083 1.542", "H 0.412 -2.924 -2.426", "H 1.704 2.669 -1.649", "H -2.516 2.436 -0.535", "H -2.375 1.517 1.870", "H -1.715 0.112 1.520", "H 0.374 -1.018 -2.715", "H 0.393 0.329 -1.849", "H 1.610 0.181 1.727", "H 0.317 -4.647 0.048", "H 1.422 1.409 2.737", "H -0.177 0.440 -3.446"]}, "run_times": ["search by a learned potential (OrbMol-v2) plus a model of solvation (26 atoms): 822 s on 32 vCPUs (AMD EPYC).", "convergence of saddles, with the descents to their ends, by B3LYP-D4 in C-PCM water, in PySCF, 8 runs (26 atoms): 676 to 3,109 s each on 16 vCPUs (AMD EPYC, Intel Xeon).", "relaxation of the lowest candidates by B3LYP-D4 in C-PCM water, in PySCF, 7 runs (26 atoms): 275 to 875 s each on 16 vCPUs (AMD EPYC, Intel Xeon).", "search by a learned potential (OrbMol-v2) plus a model of solvation, 5 runs (11 to 26 atoms): 125 to 1,786 s each on 16 vCPUs (AMD EPYC).", "vibrations by B3LYP-D4 in C-PCM water, in PySCF, 9 runs (26 atoms): 749 to 1,088 s each on 32 vCPUs (AMD EPYC, Intel Xeon).", "def2-TZVPD single points in PySCF, in four functionals in SMD water, and in ωB97M-V also in C-PCM and a vacuum, 15 runs (26 atoms): 590 to 951 s each on 8 vCPUs (AMD EPYC, Intel Xeon).", "relaxation of the lowest candidates by B3LYP-D4 in C-PCM water, in PySCF (15 atoms): 397 s on 8 vCPUs (AMD EPYC).", "vibrations by B3LYP-D4 in C-PCM water, in PySCF (15 atoms): 376 s on 16 vCPUs (Intel Xeon).", "relaxation of the lowest candidates by B3LYP-D4 in C-PCM water, in PySCF, 8 runs (2 to 11 atoms): 12 to 138 s each on 4 vCPUs (AMD EPYC, Intel Xeon).", "vibrations by B3LYP-D4 in C-PCM water, in PySCF, 5 runs (2 to 11 atoms): 7 to 128 s each on 4 vCPUs (AMD EPYC, Intel Xeon).", "def2-TZVPD single points in PySCF, in four functionals in SMD water, and in ωB97M-V also in C-PCM and a vacuum, 6 runs (2 to 15 atoms): 11 to 640 s each on 4 vCPUs (AMD EPYC, Intel Xeon).", "search by a learned potential (OrbMol-v2) plus a model of solvation, 3 runs (2 to 9 atoms): 11 to 249 s each on 4 vCPUs (AMD EPYC)."]}